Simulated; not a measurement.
{"formula": "Y4N2Te2S", "space_group": "C2/m", "property": "phonon spectrum", "method": {"name": "harmonic phonons by finite displacements in r²SCAN", "program": "The DFT code for the forces and phonopy 4.13 for the interpolation, with our own scripts for the force constants and sums", "known_error": "In our tests of r²SCAN on insulators without moments, the highest optical frequency at Γ, without any longitudinal shift, was typically 1.3% from the measured one (91 crystals) and the entropy at 298 K 1.2% (62), with nine in ten within about 6 and 4%, but one soft polar mode was 30% too low."}, "notes": ["The force constants are from frozen waves at 6 distinct wavevectors, on a superlattice that is at least 8 Å across.", "The LO–TO splitting is from Born charges and ε∞ found by perturbation theory with r²SCAN.", "The optical frequencies at Γ are without the shift of the longitudinal modes.", "On a superlattice under 10 Å across the displacements may be off by 5% or more, since it has few of the long waves on which they rest.", "The sums over the modes are given whether or not the crystal survives to each temperature, and leave out anharmonicity and thermal expansion.", "An instability between the calculated wavevectors could be missed, as could a weak one to a uniform strain.", "The Debye temperature is that of a Debye spectrum with the same mean frequency, and can lie far from the usual one, which rests on the sound waves.", "The dispersion's lines are in the reciprocal axes of the conventional cell, and run from Γ up to the wave that doubles the primitive cell. A point with * is interpolated, which is least sure for the lowest branches, and can make a real mode imaginary. At ζ = 0 the longitudinal modes have their shift for that direction. On a superlattice under 10 Å across, a low mode with * can be off by half or more, as one was in our test of HfVGe.", "Wavevectors q are in the reciprocal axes of the conventional cell.", "The values leave out spin–orbit coupling."], "caution": "The crystal's structure or ground state is in some doubt; see the notes after the results.", "values": {"has_imaginary_modes": false, "highest_frequency_cm-1": 670, "optical_frequencies_at_gamma_cm-1": [70, 78, 79, 88, 109, 133, 135, 139, 140, 156, 160, 161, 203, 211, 216, 224, 247, 248, 337, 384, 401, 464, 569, 645], "highest_longitudinal_frequency_at_gamma_cm-1": 670, "frequencies_at_zone_boundary_cm-1": {"q = (0, 0, 1/2)": [35, 52, 57, 58, 70, 70, 96, 112, 133, 136, 140, 140, 159, 160, 174, 178, 206, 225, 234, 237, 280, 340, 380, 398, 468, 648, 654], "q = (1, 0, 1/2)": [41, 52, 68, 76, 78, 80, 90, 106, 114, 119, 133, 142, 152, 163, 164, 208, 218, 220, 226, 251, 257, 337, 390, 400, 505, 588, 654], "q = (1/2, 1/2, 0)": [54, 72, 85, 93, 101, 106, 122, 122, 138, 141, 147, 159, 162, 172, 180, 200, 206, 228, 234, 237, 256, 384, 392, 433, 441, 608, 611], "q = (1/2, 1/2, 1/2)": [56, 73, 87, 90, 104, 108, 126, 126, 129, 143, 146, 155, 164, 167, 185, 200, 200, 228, 234, 244, 255, 386, 387, 440, 442, 605, 611], "q = (1, 0, 0)": [62, 70, 73, 76, 81, 84, 86, 94, 112, 122, 122, 146, 147, 164, 179, 189, 214, 227, 232, 232, 280, 339, 393, 399, 490, 589, 667]}, "dispersion_cm-1": {"(ζ, 0, 0)": {"ζ = 0": [0, 0, 0, 78, 79, 79, 88, 109, 135, 135, 139, 140, 156, 160, 167, 211, 214, 217, 224, 247, 250, 337, 384, 401, 478, 645, 656], "ζ = 1/2*": [43, 46, 59, 63, 76, 86, 95, 101, 114, 128, 142, 144, 157, 162, 168, 194, 214, 225, 228, 237, 267, 338, 385, 399, 487, 620, 662], "ζ = 1": [62, 70, 73, 76, 81, 84, 86, 94, 112, 122, 122, 146, 147, 164, 179, 189, 214, 227, 232, 232, 280, 339, 393, 399, 490, 589, 667]}, "(0, ζ, 0)": {"ζ = 0": [0, 0, 0, 70, 78, 79, 88, 114, 133, 139, 140, 142, 156, 160, 161, 203, 211, 216, 245, 247, 248, 384, 401, 434, 464, 569, 645], "ζ = 1/2*": [56, 73, 87, 92, 102, 106, 123, 127, 136, 142, 143, 159, 161, 165, 183, 201, 205, 233, 234, 236, 256, 385, 388, 436, 445, 608, 608], "ζ = 1": [62, 70, 73, 76, 81, 84, 86, 94, 112, 122, 122, 146, 147, 164, 179, 189, 214, 227, 232, 232, 280, 339, 393, 399, 490, 589, 667]}, "(0, 0, ζ)": {"ζ = 0": [0, 0, 0, 78, 78, 79, 88, 109, 133, 135, 139, 140, 156, 160, 162, 206, 211, 220, 224, 247, 275, 337, 384, 401, 465, 645, 659], "ζ = 1/4*": [18, 30, 47, 71, 72, 73, 93, 111, 134, 136, 138, 140, 158, 160, 165, 195, 207, 224, 228, 243, 278, 339, 382, 400, 466, 646, 657], "ζ = 1/2": [35, 52, 57, 58, 70, 70, 96, 112, 133, 136, 140, 140, 159, 160, 174, 178, 206, 225, 234, 237, 280, 340, 380, 398, 468, 648, 654]}}, "density_of_states": {"bin_width_cm-1": 40, "percent_of_modes": [1, 12, 16, 17, 13, 13, 6, 0, 1, 5, 6, 2, 1, 0, 2, 4, 2]}, "mean_frequency_cm-1": 221, "mean_frequency_by_element_cm-1": {"Y": 162, "N": 460, "Te": 100, "S": 224}, "debye_temperature_of_the_mean_frequency_K": 424, "widest_gap_cm-1": 53, "branch_groups": [{"branches": 21, "range_cm-1": [0, 285], "kinetic_energy_percent": {"Y": 56, "Te": 29, "S": 14}}, {"branches": 4, "range_cm-1": [337, 516], "kinetic_energy_percent": {"N": 93}}, {"branches": 2, "range_cm-1": [569, 670], "kinetic_energy_percent": {"N": 95}}], "zero_point_energy_meV_per_atom": 41.1, "vibrational_free_energy_meV_per_atom": {"50 K": 41, "100 K": 37, "200 K": 20, "298 K": -7, "600 K": -131, "1000 K": -353}, "vibrational_entropy_J_per_K_mol_atoms": {"50 K": 3.4, "100 K": 10.4, "200 K": 22.2, "298 K": 30.6, "600 K": 46.8, "1000 K": 59.3}, "isochoric_heat_capacity_J_per_K_mol_atoms": {"50 K": 6.7, "100 K": 13.8, "200 K": 19.8, "298 K": 22.1, "600 K": 24.1, "1000 K": 24.6}, "isochoric_specific_heat_at_298_K_J_per_g_K": 0.296, "mean_on_site_force_constant_N_per_m": {"Y": 167, "N": 188, "Te": 88, "S": 100}, "rms_displacement_along_one_axis_at_298_K_Å": {"Y": 0.08, "N": 0.083, "Te": 0.096, "S": 0.084}, "rms_displacement_along_one_axis_at_0_K_Å": {"Y": 0.038, "N": 0.056, "Te": 0.039, "S": 0.05}, "rms_displacement_by_axis_at_298_K_Å": {"Y": {"a": 0.083, "b": 0.076, "c": 0.08}, "N": {"a": 0.09, "b": 0.08, "c": 0.085}, "Te": {"a": 0.085, "b": 0.083, "c": 0.091}, "S": {"a": 0.093, "b": 0.078, "c": 0.081}}}, "structure": {"cell": {"a": 13.88, "b": 4.023, "c": 10.491, "beta": 131.75}, "sites": [["Y", "4i", 0.2406, 0, 0.3623], ["Y", "4i", 0.4493, 0, 0.1405], ["N", "4i", 0.3482, 0, 0.6412], ["Te", "4i", 0.1548, 0, 0.7596], ["S", "2a", 0, 0, 0]], "relaxed_in": "r²SCAN", "starting_structure": "a calculated one, made by putting other elements into a structure from the Materials Project or the Crystallography Open Database and relaxing it with the learned potential PET-OMat"}, "ground_state": {"method": "r²SCAN", "program": "dft", "energy_above_hull_meV_per_atom": 2, "magnetic_order": "none"}, "notes_on_the_results": {"notes": ["The zone's boundary is listed only where a wave doubles the cell. The softest mode there has 49% of its kinetic energy on Y and 41% on Te, and moves the atoms mostly along a. S moves furthest.", "The remaining notes are on the crystal's structure and ground state.", "Without spin–orbit coupling, a narrow gap in r²SCAN of a compound of Sb, Te, Hg or Tl can be too wide as well as too narrow."]}, "run_times": {"this_property": ["r²SCAN single point, 21 runs (9 atoms, 128 k-points): 23 to 34 s each on 4 vCPUs (AMD EPYC), summing to 9.4 min.", "r²SCAN single point, 62 runs (18 atoms, 64 k-points): 12 to 20 s each on 16 vCPUs, summing to 17 min.", "r²SCAN DFPT permittivity and Born charges with their ground state (9 atoms, 120 k-points, further k-points of its own for the field's response): 52 s on 16 vCPUs (AMD EPYC).", "phonopy, phonon spectrum and thermal properties from given force constants (9 atoms): 3 s on 4 vCPUs (AMD EPYC).", "phonopy, phonon density of states from given force constants (9 atoms): 3 s on 4 vCPUs (AMD EPYC).", "phonopy, phonon dispersion from given force constants (9 atoms): 2 s on 4 vCPUs (AMD EPYC).", "Together these used 5.4 vCPU-hours."]}}